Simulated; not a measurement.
{"formula": "Hf2TiO6", "space_group": "P4_2/mnm", "property": "elastic stiffness", "method": {"name": "r²SCAN, from the stresses under strains of about 1% with the atoms relaxed, at 0 K", "program": "dft", "known_error": "In our tests of r²SCAN on semiconductors and insulators without moments, the bulk modulus was typically 6% from the measured one (167 crystals), and the shear modulus 4%, mostly too high (57)."}, "notes": ["The constants are the independent ones, in Voigt's notation, with x along a and y in the plane of a and b.", "The first three moduli are a polycrystal's, as Hill's means of Reuss's and Voigt's bounds, and they give the sound speeds and the Debye temperature. The hydrostatic bulk modulus is a single crystal's, in the limit of zero pressure. The minimum conductivity is Cahill's estimate of what vibrations alone would carry in the same solid fully disordered, at high temperature, and isn't the crystal's.", "An elastically stable crystal can still have unstable vibrations.", "The values leave out spin–orbit coupling.", "The remaining notes are on the crystal's structure and ground state.", "In a wide-gap oxide of Ti, V, Nb, Ta, Mo or W, the gap in r²SCAN is typically 0 to 15% below the measured edge of absorption, by our tests."], "structure": {"cell": {"a": 4.756, "c": 9.4}, "sites": [["Hf", "4e", 0, 0, 0.3329], ["Ti", "2a", 0, 0, 0], ["O", "4f", 0.2956, 0.2956, 0], ["O", "8j", 0.3089, 0.3089, 0.3411]], "relaxed_in": "r²SCAN", "starting_structure": "a calculated one from the Alexandria database"}, "values": {"bulk_modulus_GPa": 229, "shear_modulus_GPa": 112, "young_modulus_GPa": 289, "poisson_ratio": 0.29, "elastically_stable": true, "elastic_constants_GPa": {"C11": 291, "C12": 199, "C13": 156, "C33": 493, "C44": 111, "C66": 223}, "density_g_per_cm3": 7.82, "hydrostatic_bulk_modulus_GPa": 226, "bulk_modulus_bounds_GPa": [226, 233], "shear_modulus_bounds_GPa": [97.3, 127], "universal_anisotropy_index": 1.5, "bulk_over_shear_modulus": 2.05, "young_moduli_along_x_y_z_GPa": [149, 149, 394], "linear_compressibilities_along_x_y_z_per_TPa": [1.75, 1.75, 0.93], "longitudinal_sound_speed_km_per_s": 6.96, "transverse_sound_speed_km_per_s": 3.79, "mean_sound_speed_km_per_s": 4.22, "debye_temperature_K": 552, "minimum_lattice_thermal_conductivity_W_per_m_K": 1.6}, "ground_state": {"method": "r²SCAN", "program": "dft", "energy_above_hull_meV_per_atom": 50, "magnetic_order": "none"}, "run_times": {"this_property": ["r²SCAN relaxation in a fixed cell for the elastic constants, 5 runs (18 atoms, 100 k-points): from 14 s (2 steps) to 2.0 min (5 steps) on 4 vCPUs, summing to 4.4 min."]}}